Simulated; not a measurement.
{"series": "Cu through openings in monolayer 1H-WS₂", "what_changes": "the opening", "about": "These values are gathered from the members' own records, and the series may have further members that aren't given here. A pair of members is compared in the methods that have both. The methods disagree on it if two put it in opposite orders, each by more than any stated margin, and it's otherwise too close to tell if one is within that margin. Signs are counted likewise. A percentage is null where the mean size is within the margin. Agreement between methods doesn't show that they're right.", "quantities": [{"quantity": "the barrier for one neutral atom to pass through, from where it lands on the upper face (0 where it falls into the opening; a low one can hide a deep trap, as it leaves out the energy to get away), in eV", "methods_and_checks": ["Plane-wave PAW DFT in our DFT code, on a neutral, free-standing sheet. r²SCAN+rVV10 (in TaS₂ and NbS₂, rev-vdW-DF2) relaxed the minima and paths, which the learned potential PET-MAD-S 1.6 proposed, and the other functionals are single points at its structures. The barriers are unchecked, as we found no measured one for a metal's passage through a known opening. Against related measurements, mostly on supported sheets or bulk crystals, r²SCAN+rVV10 missed two of our marks. Taking a top under the free atom's energy plus 0.3 eV as passable, it gave 4 of 5 reported outcomes (3 of them inferred with DFT's help), but not the only one that was blocked, Au at bilayer silica. For K on graphene it gave a binding 46% (0.46 eV) stronger, and a height just over 7% lower, than those on graphite, against marks of 25% and 7%. It met our marks on 6 bond lengths in graphene's holes (1.2% off on average; 4 are EXAFS fits of N-doped carbon powders) and on adatoms' sites and magnetism (5 of 6 right, but not Co's site). The search can miss a lower path or minimum. A second one, with other random starts and twice the effort, moved 5 of 58 random cases' barriers by over 0.1 eV: one down by 0.4 eV (53%), and four up by 8 to 14%. Another learned potential led DFT to a barrier over 0.1 eV lower in 2 of 27 (by 4 to 5%), and to such a deeper minimum in 1 of 28 (by 7% of its binding). Cells about twice as large moved 10 barriers by 0.05 eV on average (1.5% of their mean, but 45% of the smallest), and their binding energies by up to 7%, though the cases that depend most on the k-mesh weren't among them. In 4 cases VASP, on the same structures, differed by up to 0.02 eV in the barrier (at most 8%) and up to 0.13 eV in the binding energy (29% of that one)."], "members": [{"member": "O in place of one S of the upper face", "r²SCAN+rVV10": 4.63, "HSE06+rVV10": 4.69, "rev-vdW-DF2": 4.84, "RPBE": 5.12}, {"member": "no defect", "r²SCAN+rVV10": 4.47, "HSE06+rVV10": 4.62, "rev-vdW-DF2": 4.66, "RPBE": 5.04}, {"member": "one S vacancy in the upper face", "r²SCAN+rVV10": 5.57, "HSE06+rVV10": 5.76, "rev-vdW-DF2": 5.62, "RPBE": 5.84}, {"member": "one W vacancy", "note": "In r²SCAN+rVV10 the opening holds the atom 3.8 eV more tightly than the perfect sheet does, so getting away costs more than passing.", "r²SCAN+rVV10": 0.09, "HSE06+rVV10": 0.06, "rev-vdW-DF2": 0.07, "RPBE": 0.07}, {"member": "two S vacancies, one in each face and as close as they can be", "r²SCAN+rVV10": 3.43, "HSE06+rVV10": 3.96, "rev-vdW-DF2": 3.53, "RPBE": 3.93}, {"member": "two neighbouring S vacancies in the upper face", "r²SCAN+rVV10": 4.19, "HSE06+rVV10": 4.54, "rev-vdW-DF2": 4.27, "RPBE": 4.5}, {"member": "a vacancy of one W and three of its S neighbours (cut from the upper face)", "note": "In r²SCAN+rVV10 the opening holds the atom 2.6 eV more tightly than the perfect sheet does, so getting away costs more than passing.", "r²SCAN+rVV10": 0.07, "HSE06+rVV10": 0.1, "rev-vdW-DF2": 0.03, "RPBE": 0.01}, {"member": "two neighbouring empty S columns", "r²SCAN+rVV10": 1.86, "HSE06+rVV10": 2.16, "rev-vdW-DF2": 2.13, "RPBE": 2.36}, {"member": "a vacancy of one W and all its six S neighbours", "note": "From above the atom relaxes as far as it does from below, so no barrier was found on the way in. What holds it back is the depth of its minimum. In r²SCAN+rVV10 the opening holds the atom 3.9 eV more tightly than the perfect sheet does, so getting away costs more than passing. ", "r²SCAN+rVV10": 0.0}], "agreement": {"margin": 0.1, "all methods": {"on_each_member's_sign": {"agree": 6, "disagree": 0, "too_close_to_tell": 2}, "on_each_pair's_order": {"agree": 25, "disagree": 0, "too_close_to_tell": 3}}, "HSE06+rVV10 against r²SCAN+rVV10": {"on_each_member's_sign": {"agree": 6, "disagree": 0, "too_close_to_tell": 2}, "on_each_pair's_order": {"agree": 25, "disagree": 0, "too_close_to_tell": 3}, "mean_difference": 0.197, "mean_absolute_difference_as_percent_of_the_mean_size": 6.7, "mean_absolute_difference_in_changes_between_members_as_percent_of_their_mean_size": 9.0}, "rev-vdW-DF2 against r²SCAN+rVV10": {"on_each_member's_sign": {"agree": 6, "disagree": 0, "too_close_to_tell": 2}, "on_each_pair's_order": {"agree": 27, "disagree": 0, "too_close_to_tell": 1}, "mean_difference": 0.105, "mean_absolute_difference_in_changes_between_members_as_percent_of_their_mean_size": 5.4}, "RPBE against r²SCAN+rVV10": {"on_each_member's_sign": {"agree": 6, "disagree": 0, "too_close_to_tell": 2}, "on_each_pair's_order": {"agree": 26, "disagree": 0, "too_close_to_tell": 2}, "mean_difference": 0.32, "mean_absolute_difference_as_percent_of_the_mean_size": 11.2, "mean_absolute_difference_in_changes_between_members_as_percent_of_their_mean_size": 11.3}}}, {"quantity": "the atom's binding energy in the deepest minimum that was found at the opening with the sheet's atoms in their places, from the free atom (positive where it binds), in eV", "methods_and_checks": ["Plane-wave PAW DFT in our DFT code, on a neutral, free-standing sheet. r²SCAN+rVV10 (in TaS₂ and NbS₂, rev-vdW-DF2) relaxed the minima and paths, which the learned potential PET-MAD-S 1.6 proposed, and the other functionals are single points at its structures. The barriers are unchecked, as we found no measured one for a metal's passage through a known opening. Against related measurements, mostly on supported sheets or bulk crystals, r²SCAN+rVV10 missed two of our marks. Taking a top under the free atom's energy plus 0.3 eV as passable, it gave 4 of 5 reported outcomes (3 of them inferred with DFT's help), but not the only one that was blocked, Au at bilayer silica. For K on graphene it gave a binding 46% (0.46 eV) stronger, and a height just over 7% lower, than those on graphite, against marks of 25% and 7%. It met our marks on 6 bond lengths in graphene's holes (1.2% off on average; 4 are EXAFS fits of N-doped carbon powders) and on adatoms' sites and magnetism (5 of 6 right, but not Co's site). The search can miss a lower path or minimum. A second one, with other random starts and twice the effort, moved 5 of 58 random cases' barriers by over 0.1 eV: one down by 0.4 eV (53%), and four up by 8 to 14%. Another learned potential led DFT to a barrier over 0.1 eV lower in 2 of 27 (by 4 to 5%), and to such a deeper minimum in 1 of 28 (by 7% of its binding). Cells about twice as large moved 10 barriers by 0.05 eV on average (1.5% of their mean, but 45% of the smallest), and their binding energies by up to 7%, though the cases that depend most on the k-mesh weren't among them. In 4 cases VASP, on the same structures, differed by up to 0.02 eV in the barrier (at most 8%) and up to 0.13 eV in the binding energy (29% of that one)."], "members": [{"member": "O in place of one S of the upper face", "r²SCAN+rVV10": 1.43, "HSE06+rVV10": 0.95, "rev-vdW-DF2": 1.08, "RPBE": 0.52}, {"member": "no defect", "r²SCAN+rVV10": 1.45, "HSE06+rVV10": 0.96, "rev-vdW-DF2": 1.11, "RPBE": 0.54}, {"member": "one S vacancy in the upper face", "r²SCAN+rVV10": 3.11, "HSE06+rVV10": 2.84, "rev-vdW-DF2": 2.68, "RPBE": 2.03}, {"member": "one W vacancy", "r²SCAN+rVV10": 5.25, "HSE06+rVV10": 4.92, "rev-vdW-DF2": 4.52, "RPBE": 3.83}, {"member": "two S vacancies, one in each face and as close as they can be", "r²SCAN+rVV10": 2.93, "HSE06+rVV10": 2.69, "rev-vdW-DF2": 2.5, "RPBE": 1.89}, {"member": "two neighbouring S vacancies in the upper face", "r²SCAN+rVV10": 3.18, "HSE06+rVV10": 2.89, "rev-vdW-DF2": 2.79, "RPBE": 2.15}, {"member": "a vacancy of one W and three of its S neighbours (cut from the upper face)", "r²SCAN+rVV10": 4.1, "HSE06+rVV10": 3.58, "rev-vdW-DF2": 3.55, "RPBE": 2.98}, {"member": "two neighbouring empty S columns", "note": "In r²SCAN+rVV10 a minimum with an atom of the sheet out of its place lies 0.12 eV deeper.", "r²SCAN+rVV10": 3.41, "HSE06+rVV10": 3.17, "rev-vdW-DF2": 2.96, "RPBE": 2.34}, {"member": "a vacancy of one W and all its six S neighbours", "r²SCAN+rVV10": 5.35, "HSE06+rVV10": 4.73, "rev-vdW-DF2": 4.91, "RPBE": 4.52}], "agreement": {"margin": 0.1, "all methods": {"on_each_member's_sign": {"agree": 9, "disagree": 0}, "on_each_pair's_order": {"agree": 33, "disagree": 1, "too_close_to_tell": 2}}, "HSE06+rVV10 against r²SCAN+rVV10": {"on_each_member's_sign": {"agree": 9, "disagree": 0}, "on_each_pair's_order": {"agree": 33, "disagree": 0, "too_close_to_tell": 3}, "mean_difference": -0.387, "mean_absolute_difference_as_percent_of_the_mean_size": 11.5, "mean_absolute_difference_in_changes_between_members_as_percent_of_their_mean_size": 10.1}, "rev-vdW-DF2 against r²SCAN+rVV10": {"on_each_member's_sign": {"agree": 9, "disagree": 0}, "on_each_pair's_order": {"agree": 33, "disagree": 0, "too_close_to_tell": 3}, "mean_difference": -0.457, "mean_absolute_difference_as_percent_of_the_mean_size": 13.6, "mean_absolute_difference_in_changes_between_members_as_percent_of_their_mean_size": 7.7}, "RPBE against r²SCAN+rVV10": {"on_each_member's_sign": {"agree": 9, "disagree": 0}, "on_each_pair's_order": {"agree": 33, "disagree": 0, "too_close_to_tell": 3}, "mean_difference": -1.05, "mean_absolute_difference_as_percent_of_the_mean_size": 31.1, "mean_absolute_difference_in_changes_between_members_as_percent_of_their_mean_size": 11.3}}}]}